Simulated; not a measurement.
{"formula": "BaVS3", "space_group": "Cc", "property": "magnetic ground state among collinear orders", "method": {"name": "r²SCAN", "program": "dft", "known_error": "On insulators without a U in our tests, it told rightly whether a magnet has a net moment or is an antiferromagnet in 124 of 135, missed measured ordered moments by 0.4 μB on average, and gave an order to 9 of 22 that really have none. Its competing phases and elements may have used any of our builds. Put on one zero, their energies agreed within 0.13 meV per atom in nine of ten, but about one magnetic run in fifty ended in another state."}, "notes": ["The moments are spins alone, and a site's is that within a sphere whose radius is about 0.4 of its atom's shortest bond.", "A label such as S1 counts that element's sites, in the structure's order."], "caution": "Some of these results are doubtful; see the notes after them.", "structure": {"cell": {"a": 6.882, "b": 11.82, "c": 5.922, "beta": 99.84}, "sites": [["Ba", "4a", 0, 0.1703, 0], ["V", "4a", 0.0161, 0.457, 0.6855], ["S", "4a", 0.017, 0.2975, 0.5146], ["S", "4a", 0.2461, 0.4381, 0.0302], ["S", "4a", 0.2834, 0.0593, 0.4337]], "relaxed_in": "r²SCAN", "starting_structure": "a calculated one from the Open Quantum Materials Database"}, "values": {"magnetic_order": "ferromagnetic", "kind_of_order_is_decided_in_this_method": false, "net_moment_μB_per_formula_unit": 1.0, "magnetisation_T": 0.098, "site_moments_μB": {"V": 0.9, "S1": -0.05, "S2": -0.03, "S3": -0.04}, "list_of_orders": [{"order": "spins opposed in none of the V–V pairs at 3.13 Å, half at 6.41 Å and half at 6.84 Å", "energy_meV_per_magnetic_atom": 0.0}, {"order": "parallel spins", "energy_meV_per_magnetic_atom": 0}, {"order": "spins opposed in none of the V–V pairs at 3.13 Å, all at 6.41 Å and all at 6.84 Å", "energy_meV_per_magnetic_atom": 1.4}, {"order": "spins opposed in half of the V–V pairs at 3.13 Å, none at 6.41 Å and half at 6.84 Å", "energy_meV_per_magnetic_atom": 19.5}, {"order": "spins opposed in all of the V–V pairs at 3.13 Å, half at 6.41 Å and half at 6.84 Å", "energy_meV_per_magnetic_atom": 33}]}, "ground_state": {"method": "r²SCAN", "program": "dft", "energy_above_hull_meV_per_atom": 6}, "notes_on_the_results": {"notes": ["By their coarse meshes of k-points, the list's energies can be several meV off.", "The magnetic order is undecided, since the lowest states are too close to rank with confidence. One of them has opposed spins and no net moment, and the values are for another.", "No state is clearly lower than this one, of those found from ten collinear starts. The list's distances and energies, per V, are from rougher runs with fewer k-points, on the structure relaxed from parallel spins. With the full k-points, and relaxed only where that promised a gain, the best other state lies 0.1 meV per V lower. That is so slight that parallel spins are shown by convention. The gap depends on the order: in r²SCAN and on the same k-points, another state, with opposed spins and no net moment, has a gap that is 0.11 eV wider. In the rougher runs, an opposed order at +1.4 meV per V has a gap in r²SCAN that is 0.20 eV wider than parallel spins'. The list leaves out further states, from +19.7 up.", "Without a U, the gap in r²SCAN of a compound with moments on an open d shell can be several times too narrow."]}}